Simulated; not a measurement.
{"formula": "C38H30Cl2O2P2Ru", "space_group": "P-1", "property": "Mössbauer parameters", "of": {"nucleus": "99Ru"}, "method": {"name": "r²SCAN+rVV10", "program": "dft", "known_error": "In our tests its isomer shifts missed 11 measured ones by 0.06 mm/s on average, of a range of 1.9."}, "notes": ["The parameters are for atoms at rest. Velocities are for the γ ray of 89.4 keV. The coupling is eQVzz, for the excited level's tabulated quadrupole moment Q of +231 mb (Stone, IAEA, INDC(NDS)-0833, 2021).", "The isomer shift is against Ru metal, from the density at the nucleus by a straight line that is fitted to the measured shifts of 11 sites. Four of those are complex ions, which we calculated in salts of our own choice. We haven't compared this nucleus's calculated couplings with measured ones.", "The remaining notes are on the crystal's structure and ground state.", "In a crystal of molecules, the gap in r²SCAN+rVV10 was typically 35 to 45% narrower than by G₀W₀ in our tests."], "structure": {"cell": {"a": 8.769, "b": 10.354, "c": 10.63, "alpha": 107.51, "beta": 111.6, "gamma": 101.98}, "sites": [["Ru", "1a", 0, 0, 0], ["H", "2i", 0.0044, 0.6328, 0.1581], ["H", "2i", 0.004, 0.3805, 0.4605], ["H", "2i", 0.049, 0.0749, 0.722], ["H", "2i", 0.1221, 0.4635, 0.2479], ["H", "2i", 0.202, 0.1762, 0.6025], ["H", "2i", 0.2574, 0.5347, 0.7066], ["H", "2i", 0.3122, 0.442, 1.0052], ["H", "2i", 0.332, 0.782, 0.7426], ["H", "2i", 0.3383, 0.2031, 0.3121], ["H", "2i", 0.3969, 0.8637, 1.0014], ["H", "2i", 0.4222, 0.0826, 0.5533], ["H", "2i", 0.4096, 0.65, 0.4377], ["H", "2i", 0.4829, 0.8847, 0.6226], ["H", "2i", 0.5131, 0.6936, 0.0872], ["H", "2i", 0.4484, 0.4788, 0.2415], ["C", "2i", 0.0171, 0.5705, 0.8245], ["C", "2i", 0.0835, 0.4752, 0.8752], ["C", "2i", 0.1293, 0.7103, 0.867], ["C", "2i", 0.1445, 0.0326, 0.7013], ["C", "2i", 0.1327, 0.9325, 0.1389], ["C", "2i", 0.1329, 0.3751, 0.4817], ["C", "2i", 0.1545, 0.2796, 0.3698], ["C", "2i", 0.179, 0.9212, 0.7419], ["C", "2i", 0.2304, 0.09, 0.6331], ["C", "2i", 0.262, 0.5184, 0.9684], ["C", "2i", 0.2753, 0.4614, 0.6206], ["C", "2i", 0.3081, 0.7546, 0.9642], ["C", "2i", 0.3019, 0.868, 0.7127], ["C", "2i", 0.32, 0.2717, 0.4003], ["C", "2i", 0.3531, 0.0369, 0.6049], ["C", "2i", 0.3739, 0.6583, 0.0136], ["C", "2i", 0.3876, 0.9261, 0.6444], ["C", "2i", 0.4403, 0.4519, 0.6506], ["C", "2i", 0.4619, 0.3567, 0.5406], ["P", "2i", 0.0392, 0.8374, 0.8087], ["O", "2i", 0.2036, 0.8873, 0.2192], ["Cl", "2i", 0.2594, 0.192, 0.0557]], "relaxed_in": "r²SCAN+rVV10", "starting_structure": "a measured one from the Crystallography Open Database"}, "values": {"sites": {"Ru": {"isomer_shift_mm_per_s": -0.28, "quadrupole_coupling_mm_per_s": 1.12, "Vzz_1e21_V_per_m2": 14.4, "asymmetry": 0.56, "Vzz_axis": "at 90° to its shortest bond (to C)"}}}, "ground_state": {"method": "r²SCAN+rVV10", "program": "dft", "energy_above_hull_meV_per_atom": 185, "magnetic_order": "none"}, "notes_on_the_results": {"notes": ["By Löwdin's projections, Ru's d orbitals hold 7.15 electrons, and dxy + dx²−y² − (dxz + dyz)/2 − dz² is −0.04, with z along the axis of Vzz. These counts move charge from anions to cations, so they compare only between sites with like neighbours, and to about 0.03 electron. A positive imbalance makes Vzz more positive, but uneven p orbitals, which aren't counted, often outweigh it.", "The remaining notes are on the crystal's structure and ground state.", "Its volume ends 5% smaller than in the measured structure from which it began. The calculation leaves out thermal and zero-point expansion."]}, "run_times": {"this_property": ["r²SCAN+rVV10 single point with electric field gradients (75 atoms, 60 k-points): 34 s on 16 vCPUs (AMD EPYC).", "r²SCAN+rVV10 single point (75 atoms, 60 k-points): 42 s on 16 vCPUs (AMD EPYC).", "Together these used 20 vCPU-minutes."]}}